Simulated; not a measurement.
{"formula": "Ba3In8Al3", "space_group": "C2/m", "property": "Bader charges", "method": {"name": "r²SCAN, with Bader's analysis of the density", "program": "our DFT code", "known_error": "In our tests on over 100 crystals, our DFT code's and VASP's mean charges of an element differed by 0.01 e in the median, and by about 0.3 e at most, in perchlorates, where our DFT code's match a calculation with all the electrons."}, "notes": ["Sites are numbered by element in the order of the structure's list, and are given only where an element's atoms differ by 0.05 e or more.", "A Bader charge is not an oxidation state: in a salt it's usually smaller, and in an alloy it also counts how the atoms share the space.", "Our own script averages the atoms' charges, and gives any maximum of the density on a bond between two like atoms of a non-metal or metalloid to those atoms.", "Electrons between the atoms, as in an electride, count as an atom's unless the density has a maximum there."], "values": {"mean_charges_e": {"Ba": 1.17, "In": -0.47, "Al": 0.08}, "charges_of_unlike_sites_e": {"In1": -0.33, "In2": -0.6, "In3": -0.58, "In4": -0.36, "Al1": -0.03, "Al2": 0.14}, "mean_basin_volumes_Å3": {"Ba": 27.9, "In": 30.2, "Al": 23.3}}, "structure": {"cell": {"a": 18.288, "b": 4.957, "c": 10.871, "beta": 126.66}, "sites": [["Ba", "2a", 0, 0, 0], ["Ba", "4i", 0.3133, 0, 0.3132], ["In", "4i", 0.1458, 0, 0.8667], ["In", "4i", 0.1553, 0, 0.4263], ["In", "4i", 0.3411, 0, 0.9657], ["In", "4i", 0.4964, 0, 0.7002], ["Al", "2c", 0, 0, 0.5], ["Al", "4i", 0.3413, 0, 0.7074]], "relaxed_in": "r²SCAN", "starting_structure": "a calculated one from the Alexandria database"}, "ground_state": {"method": "r²SCAN", "program": "our DFT code", "energy_above_hull_meV_per_atom": 88, "magnetic_order": "none"}, "run_times": {"this_property": ["Our DFT code, r²SCAN single point with Bader charges (14 atoms, 240 k-points): 21 s on 16 vCPUs (Intel Xeon)."]}}